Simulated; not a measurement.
{"formula": "ZrNb2B6", "space_group": "P6/mmm", "property": "relaxed structure and formation energy", "method": {"name": "r²SCAN", "program": "dft", "known_error": "On alloys and other crystals with few anions or none in our tests, it missed measured formation enthalpies by 0.05 eV per atom and volumes by 1.5% on average. Its competing phases and elements may have used any of our builds. Put on one zero, their energies agreed within 0.13 meV per atom in nine of ten, but about one magnetic run in fifty ended in another state."}, "notes": ["A learned potential took the relaxation's first steps, and DFT finished it. No distortion of lower symmetry was looked for, except any that an order of spins or orbitals brings, so the crystal may be unstable against one.", "The hull is built from a list of measured and predicted phases of these elements, in the same method. Most of those were relaxed by a learned potential and then loosely by DFT, which in a few left the potential's cell as it was.", "In our tests the cohesive energies of 22 transition metals missed by 0.4 eV per atom on average, and a compound carries its elements' errors in proportion.", "The states at the Fermi level are averaged over about 0.1 eV.", "The formation energy is relative to ω-Zr (lower in r²SCAN than its usual form), bcc Nb and α-rhombohedral B."], "structure": {"cell": {"a": 5.41, "c": 3.393}, "sites": [["Zr", "1a", 0, 0, 0], ["Nb", "2c", "1/3", "2/3", 0], ["B", "6k", 0.3357, 0, 0.5]], "relaxed_in": "r²SCAN", "before_relaxation": {"source": "a calculated one from the Alexandria database", "space_group": "P6/mmm", "cell": {"a": 5.432, "c": 3.408}, "sites": [["Zr", "1a", 0, 0, 0], ["Nb", "2c", "1/3", "2/3", 0], ["B", "6k", 0.3358, 0, 0.5]]}}, "values": {"formation_energy_eV_per_atom": -0.853, "energy_above_hull_meV_per_atom": 8, "cohesive_energy_eV_per_atom": 7.04, "band_gap_eV": 0.0, "states_at_fermi_level_per_eV_per_atom": 0.25, "unenhanced_sommerfeld_coefficient_mJ_per_K2_per_mol_of_atoms": 0.6, "density_g_per_cm3": 6.6, "volume_Å3_per_atom": 9.56, "magnetic_order": "none", "dimensions_of_bonding": 3, "is_polar": false, "nearest_neighbours_Å": {"B–B": 1.78, "Nb–B": 2.47, "Zr–B": 2.49}, "neighbours": {"Zr": "12 B at 2.49 Å, 6 Nb at 3.12 Å and 2 Zr at 3.39 Å", "Nb": "12 B at 2.47 Å, 3 Zr at 3.12 Å and 5 Nb (3 at 3.12 and 2 at 3.39 Å)", "B": "3 B (1 at 1.78 and 2 at 1.82 Å), 4 Nb at 2.47 Å and 2 Zr at 2.49 Å"}, "lowest_mixture_of_other_formulas": [{"formula": "ZrNbB4", "space_group": "P6/mmm", "share_of_atoms": 0.667, "formation_energy_eV_per_atom": -0.914, "structure_is_from": "the Materials Project"}, {"formula": "Nb5B12", "space_group": "R-3m", "share_of_atoms": 0.21, "formation_energy_eV_per_atom": -0.719, "structure_is_from": "our own calculations"}, {"formula": "Nb2B3", "space_group": "Cmcm", "share_of_atoms": 0.123, "formation_energy_eV_per_atom": -0.819, "structure_is_from": "the Materials Project"}], "energy_above_that_mixture_meV_per_atom": 8}, "notes_on_the_results": {"notes": ["Another structure of this formula, one from our own calculations in space group P6/mmm too but with its atoms arranged differently, lies 7 meV per atom below the crystal. That structure has a formation energy of −0.861 eV per atom and 9.6 Å³ per atom, and is listed with 9 atoms in its primitive cell. On its own mesh of k-points, that structure's gap is zero in r²SCAN.", "The relaxed crystal is itself among the listed phases, one from Alexandria.", "No lower state came from starting with parallel spins."]}, "run_times": {"relaxation_and_ground_state": ["The learned potential PET-MAD, first guess at the structure, which DFT may not use (9 atoms): 17 s on 4 vCPUs (Intel Xeon).", "r²SCAN single point, 5 runs (9 atoms): from 7 s (175 k-points, spin-polarised) to 11 s (1,215 k-points) on 4 vCPUs (AMD EPYC), summing to 42 s.", "r²SCAN relaxation (9 atoms, 539 k-points, 7 steps): 17 s on 4 vCPUs (AMD EPYC).", "r²SCAN single point with band energies (9 atoms, 768 k-points, bands at 204 k-points): 13 s on 4 vCPUs (AMD EPYC).", "Together these used 5.9 vCPU-minutes."]}}